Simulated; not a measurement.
{"formula": "Al3H7S", "space_group": "P3m1", "property": "spin–orbit splittings at the band edges", "method": {"name": "r²SCAN with spin–orbit coupling", "program": "dft", "known_error": "In our tests on 11 semiconductors with no atom heavier than tellurium, r²SCAN's split-off energies were typically 5% under the measured ones (in Carrier and Wei, arXiv:cond-mat/0403409), while its gaps are usually too narrow, and its spin splittings have had only one test against measurement (Sakano et al., arXiv:1205.3005)."}, "notes": ["The bands, and so the gap, were made self-consistent with spin–orbit coupling, with no atom moved.", "Coordinates of k are in the reciprocal axes of the conventional cell.", "The remaining notes are on the crystal's structure and ground state.", "The gap in r²SCAN+rVV10 is typically 20 to 30% too narrow, by our tests."], "structure": {"cell": {"a": 5.569, "c": 5.407}, "sites": [["Al", "3d", 0.1674, 0.8326, 0], ["H", "1a", 0, 0, 0.2037], ["H", "3d", 0.4762, 0.5238, 0.1684], ["H", "3d", 0.8533, 0.1467, 0.8665], ["S", "1b", "1/3", "2/3", 0.6946]], "relaxed_in": "r²SCAN+rVV10", "starting_structure": "a calculated one from the Alexandria database"}, "values": {"r²SCAN_gap_without_the_coupling_eV": 4.22, "r²SCAN_gap_with_the_coupling_eV": 4.2, "valence_top_at": "K", "conduction_bottom_at": "near k = (0.33, 0.33, 0.25)", "valence_spin_splitting_meV": 32, "conduction_spin_splitting_meV": 2}, "ground_state": {"method": "r²SCAN+rVV10", "program": "dft", "energy_above_hull_meV_per_atom": 73, "magnetic_order": "none"}, "notes_on_the_results": {"notes": ["Without the coupling, neither edge is a threefold level that lies clear of the other bands, so no split-off energy is given.", "Spins at the valence edge: the band's two branches lie 32 meV apart, with their spins along [0 0 1]. The edge is a valley away from the k-points at which time reversal makes them meet, so it has no linear coefficient.", "Spins at the conduction edge: the band's two branches lie 2.1 meV apart. The edge is a valley away from the k-points at which time reversal makes them meet, so it has no linear coefficient."]}, "run_times": {"this_property": ["r²SCAN single point, 2 runs (11 atoms): 5 s (80 k-points) and 5 s (336 k-points) on 4 vCPUs.", "r²SCAN single point with band energies, 2 runs (11 atoms, 80 k-points): 8 s (bands at 25 k-points) and 16 s (bands at 76 k-points) on 4 vCPUs (Intel Xeon).", "r²SCAN+SOC single point with band energies (11 atoms, 80 k-points, with a search for the band edges over many further k-points): 8 s on 16 vCPUs (Intel Xeon).", "Together these used 4.4 vCPU-minutes."]}}